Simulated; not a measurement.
{"formula": "Ba2La3Si3O12F", "space_group": "P6_3/m", "property": "band gap", "method": {"name": "HSE06, without phonons or spin–orbit coupling, but for the values that name the coupling", "program": "dft"}, "structure": {"cell": {"a": 9.937, "c": 7.395}, "sites": [["Ba", "4f", "1/3", "2/3", 0.0029], ["La", "6h", 0.2566, 0.0071, 0.25], ["Si", "6h", 0.0193, 0.638, 0.25], ["O", "6h", 0.0906, 0.5211, 0.25], ["O", "6h", 0.457, 0.2882, 0.25], ["O", "12i", 0.0866, 0.7555, 0.0752], ["F", "2a", 0, 0, 0.25]], "relaxed_in": "r²SCAN", "starting_structure": "a calculated one from the Open Quantum Materials Database"}, "values": {"band_gap_eV": 6.68, "gap_type": "direct", "valence_top_at": "Γ", "conduction_bottom_at": "Γ", "least_direct_gap_eV": 6.68, "band_gap_with_spin_orbit_eV": 6.67}, "ground_state": {"method": "r²SCAN", "program": "dft", "energy_above_hull_meV_per_atom": 0, "band_gap_eV": 5.35, "magnetic_order": "none"}, "notes_on_the_results": {"notes": ["The gap with spin–orbit coupling is HSE06's, less the 0.01 eV that the coupling takes from the gap in r²SCAN on this structure."], "on_the_method": {"known_error": "In our tests on 19 crystals other than halides to which it gave over 6 eV, HSE06 missed the measured gap, mostly an edge of absorption, by 0.65 eV on average, and was usually too narrow."}}, "run_times": {"this_property": ["HSE06 single point (42 atoms, 12 k-points): 21 s on 16 vCPUs (AMD EPYC).", "r²SCAN+SOC single point with band energies (42 atoms, 3×3×3 k-mesh, with a search for the band edges over many further k-points): 43 s on 16 vCPUs (AMD EPYC).", "Together these used 17 vCPU-minutes.", "Of these, the runs added for a study of the band edges with spin–orbit coupling (methods run: r²SCAN+SOC) used 11 vCPU-minutes.", "A calculation may also rest on runs that weren't added for it."]}}